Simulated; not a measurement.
{"formula": "AgGeF6", "space_group": "C2/m", "property": "relaxed structure and formation energy", "method": {"name": "r²SCAN+rVV10", "program": "dft", "known_error": "On layered crystals in our tests, it missed measured formation enthalpies by 0.08 eV per atom and volumes by 1.9% on average; but in 131 F-rich crystals, r²SCAN+rVV10, mostly without a U, made every volume smaller than the measured one, by 6% on average. Its competing phases and elements may have used any of our builds. Put on one zero, their energies agreed within 0.13 meV per atom in nine of ten, but about one magnetic run in fifty ended in another state."}, "notes": ["DFT took every step of the relaxation. No distortion of lower symmetry was looked for, except any that an order of spins or orbitals brings, so the crystal may be unstable against one.", "The hull is built from a list of measured and predicted phases of these elements, in the same method. Most of those were relaxed by a learned potential and then loosely by DFT, which in a few left the potential's cell as it was.", "In our tests the cohesive energies of 22 transition metals missed by 0.4 eV per atom on average, and a compound carries its elements' errors in proportion.", "A label such as F1 counts that element's sites, in the structure's order.", "The formation energy is relative to fcc Ag, diamond Ge and F₂ molecules.", "Its gap is called direct or indirect in the zone of the magnetic cell, which is twice as large as the crystal's primitive cell and folds its bands.", "Without a U, the gap in r²SCAN+rVV10 of a compound with moments on an open d shell can be several times too narrow.", "r²SCAN+rVV10 can choose the wrong magnetic order, or give one to a crystal that really has none."], "caution": "Some of these results are doubtful; see the notes after them.", "values": {"formation_energy_eV_per_atom": -2.146, "energy_above_hull_meV_per_atom": 31, "cohesive_energy_eV_per_atom": 3.72, "band_gap_eV": 0.69, "gap_is_direct": false, "least_direct_gap_eV": 0.71, "density_g_per_cm3": 4.54, "volume_Å3_per_atom": 13.47, "magnetic_order": "antiferromagnetic", "kind_of_order_is_decided_in_this_method": false, "net_moment_μB_per_formula_unit": 0.0, "dimensions_of_bonding": 3, "is_polar": false, "nearest_neighbours_Å": {"Ge–F": 1.78, "Ag–F": 2.08}, "neighbours": {"Ag": "6 F (2 at 2.08 and 4 at 2.27 Å) [AgF₆ octahedron, angles 79 to 101°]", "Ge": "6 F (4 at 1.78 and 2 at 1.85 Å) [GeF₆ octahedron]", "F1": "1 Ge at 1.85 Å and 1 Ag at 2.08 Å (Ge–F–Ag 130°)", "F2": "1 Ge at 1.78 Å and 1 Ag at 2.27 Å (Ge–F–Ag 151°)"}, "shortest_distances_of_other_pairs_Å": {"Ag–Ge": 3.56}, "lowest_mixture_of_other_formulas": [{"formula": "GeF4", "space_group": "Cmce", "share_of_atoms": 0.625, "formation_energy_eV_per_atom": -2.577, "structure_is_from": "our own calculations"}, {"formula": "AgF2", "space_group": "Pbca", "share_of_atoms": 0.375, "formation_energy_eV_per_atom": -1.343, "structure_is_from": "the Materials Project"}], "energy_above_that_mixture_meV_per_atom": -32, "lower_form_from_a_second_start": {"space_group": "P-1", "cell": {"a": 4.882, "b": 4.968, "c": 5.3, "alpha": 113.78, "beta": 90.97, "gamma": 118.76}, "sites": [["Ag", "1a", 0, 0, 0], ["Ge", "1f", 0.5, 0, 0.5], ["F", "2i", 0.1369, 0.5994, 0.2906], ["F", "2i", 0.2813, 0.1582, 0.7314], ["F", "2i", 0.437, 0.1712, 0.2728]]}}, "structure": {"cell": {"a": 8.418, "b": 6.001, "c": 5.058, "beta": 122.46}, "sites": [["Ag", "2a", 0, 0, 0], ["Ge", "2d", 0, 0.5, 0.5], ["F", "4i", 0.259, 0, 0.4243], ["F", "8j", 0.0692, 0.2914, 0.7913]], "relaxed_in": "r²SCAN+rVV10", "before_relaxation": {"source": "a calculated one from the Alexandria database", "space_group": "C2/m", "cell": {"a": 6.418, "b": 7.677, "c": 5.893, "beta": 121.86}, "sites": [["Ag", "2a", 0, 0, 0], ["Ge", "2d", 0, 0.5, 0.5], ["F", "4i", 0.1736, 0, 0.4223], ["F", "8j", 0.1029, 0.3373, 0.7612]]}}, "notes_on_the_results": {"notes": ["A second start reached a lower form with another magnetic state, so the kind of order isn't decided.", "The crystal's relaxation moved far from the starting structure.", "Through its 6 F, Ag shares corners with 6 Ge. Through its 6 F, Ge shares corners with 6 Ag.", "The crystal's strongest bonds, judged by their lengths, formed chains before its relaxation, and now form a three-dimensional network. A bond that joins them, Ag–F, has shortened from 3.18 to 2.27 Å.", "Started from a learned potential's guess instead, DFT relaxes the crystal into another form, with space group P-1 and 12.44 Å³ per atom, which is 31 meV per atom lower. That form is ferromagnetic, with moments of up to 0.62 μB within atomic spheres.", "Neighbours in that form: Ag has 6 F (2 at 2.11, 2 at 2.13 and 2 at 2.46 Å) [AgF₆ octahedron, uneven bonds, angles 84 to 96°]. Ge has 6 F (2 at 1.76 and 4 at 1.83 Å) [GeF₆ octahedron]. F1 has 1 Ge at 1.76 Å and 1 Ag at 2.46 Å (Ge–F–Ag 134°). F2 has 1 Ge at 1.83 Å and 1 Ag at 2.11 Å (Ge–F–Ag 134°). F3 has 1 Ge at 1.83 Å and 1 Ag at 2.13 Å (Ge–F–Ag 129°). The shortest Ag–Ge distance is 3.57 Å.", "The other values and the later notes are of the crystal, and not of that form.", "The crystal lies 31 meV per atom above another structure of this formula, one built by analogy with a form of AgSnF₆, in space group P-1. That structure has a formation energy of −2.178 eV per atom and 12.5 Å³ per atom, and is listed with 8 atoms in its primitive cell. On its own mesh of k-points, that structure's gap is 1.1 eV in r²SCAN+rVV10 (a full calculation may find another magnetic order, and a gap that differs by about 1 eV).", "The GeF₄ in the mixture lies 25 meV per atom below a measured form, which is in space group I-43m (COD 1530188)."]}, "run_times": {"relaxation_and_ground_state": ["The learned potential PET-MAD, first guess at the structure, which DFT may not use (8 atoms): 14 s on 4 vCPUs (Intel Xeon).", "r²SCAN+rVV10 single point, 15 runs: from 5 s (8 atoms, 80 k-points, light settings) to 28 s (16 atoms, 40 k-points, spin-polarised, light settings) on 4 vCPUs, summing to 2.6 min.", "r²SCAN+rVV10 single point, 28 runs (spin-polarised): from 5 s (16 atoms, 96 k-points, light settings) to 20 s (16 atoms, 192 k-points) on 16 vCPUs (AMD EPYC), summing to 3.8 min.", "r²SCAN+rVV10 relaxation, 8 runs (spin-polarised): from 7 s (8 atoms, 80 k-points, 2 steps) to 40 s (16 atoms, 192 k-points, 11 steps) on 16 vCPUs (AMD EPYC), summing to 2.1 min.", "r²SCAN+rVV10 single point with band energies, 2 runs (16 atoms, 180 k-points, spin-polarised): 21 s (bands at 44 k-points) and 52 s (bands at 305 k-points) on 16 vCPUs (AMD EPYC).", "Together these used 2.1 vCPU-hours."]}}